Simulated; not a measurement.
{"formula": "BaAlSi4O3N5", "space_group": "Cmc2_1", "property": "electric field gradients and quadrupole couplings", "method": {"name": "r²SCAN", "program": "dft", "known_error": "In our tests on 74 crystals, 83 quadrupole couplings of various elements lay typically 10% from the measured ones, and within 25% four times in five, though small ones can be far off."}, "notes": ["The gradients are for atoms at rest. Vzz is the tensor's principal value of largest size. A coupling is the size of eQVzz/h, for the isotope's tabulated quadrupole moment Q (Stone, IAEA, INDC(NDS)-0833, 2021). A site's number counts its element's sites in the structure's order.", "The remaining notes are on the crystal's structure and ground state.", "The gap in r²SCAN is typically 20 to 30% too narrow, by our tests."], "caution": "Some of these results are doubtful; see the notes after them.", "structure": {"cell": {"a": 5.631, "b": 13.701, "c": 9.377}, "sites": [["Ba", "4a", 0, 0.0274, 0], ["Al", "4a", 0, 0.4714, 0.2712], ["Si", "4a", 0, 0.2891, 0.0607], ["Si", "4a", 0, 0.2976, 0.5029], ["Si", "8b", 0.2488, 0.3279, 0.7826], ["O", "4a", 0, 0.4, 0.1165], ["O", "8b", 0.2471, 0.4468, 0.7622], ["N", "4a", 0, 0.1999, 0.3788], ["N", "4a", 0, 0.2908, 0.875], ["N", "4a", 0, 0.4076, 0.4349], ["N", "8b", 0.2484, 0.2235, 0.1139]], "relaxed_in": "r²SCAN", "starting_structure": "a calculated one from the Open Quantum Materials Database"}, "values": {"sites": {"Ba": {"Vzz_1e21_V_per_m2": 18.4, "asymmetry": 0.14, "isotope": "137Ba", "quadrupole_coupling_size_MHz": 105, "highest_NQR_line_MHz": 52.7}, "Al": {"Vzz_1e21_V_per_m2": -3.09, "asymmetry": 0.64, "Vzz_axis": "towards a neighbouring N", "isotope": "27Al", "quadrupole_coupling_size_MHz": 11.0, "highest_NQR_line_MHz": 3.08}, "Si1": {"Vzz_1e21_V_per_m2": -1.68, "asymmetry": 0.5}, "Si2": {"Vzz_1e21_V_per_m2": -5.39, "asymmetry": 0.03}, "Si3": {"Vzz_1e21_V_per_m2": 0.67, "asymmetry": 0.93}, "O1": {"Vzz_1e21_V_per_m2": 5.78, "asymmetry": 0.27, "isotope": "17O", "quadrupole_coupling_size_MHz": 3.58, "highest_NQR_line_MHz": 1.06}, "O2": {"Vzz_1e21_V_per_m2": 5.74, "asymmetry": 0.23, "isotope": "17O", "quadrupole_coupling_size_MHz": 3.55, "highest_NQR_line_MHz": 1.05}, "N1": {"Vzz_1e21_V_per_m2": -3.53, "asymmetry": 0.16, "isotope": "14N", "quadrupole_coupling_size_MHz": 1.75, "highest_NQR_line_MHz": 1.38}, "N2": {"Vzz_1e21_V_per_m2": -3.99, "asymmetry": 0.23, "isotope": "14N", "quadrupole_coupling_size_MHz": 1.97, "highest_NQR_line_MHz": 1.59}, "N3": {"Vzz_1e21_V_per_m2": -1.19, "asymmetry": 0.14, "isotope": "14N", "quadrupole_coupling_size_MHz": 0.587, "highest_NQR_line_MHz": 0.46}, "N4": {"Vzz_1e21_V_per_m2": -4.3, "asymmetry": 0.06, "isotope": "14N", "quadrupole_coupling_size_MHz": 2.12, "highest_NQR_line_MHz": 1.63}}}, "ground_state": {"method": "r²SCAN", "program": "dft", "energy_above_hull_meV_per_atom": 40, "magnetic_order": "none"}, "notes_on_the_results": {"notes": ["By Löwdin's projections, Al's p orbital along the axis of Vzz holds 0.46 electrons, and the two across it 0.41 each on average. These counts move charge from anions to cations, so they compare only between sites with like neighbours, and to about 0.03 electron. In our tests an imbalance of under 0.2 electron followed the gradient poorly.", "Where the asymmetry is near 1, Vzz's sign and axis say little."]}, "run_times": {"this_property": ["r²SCAN single point with electric field gradients (28 atoms, 120 k-points): 12 s on 16 vCPUs (AMD EPYC).", "r²SCAN single point (28 atoms, 120 k-points): 14 s on 16 vCPUs (AMD EPYC).", "Together these used 6.9 vCPU-minutes."]}}